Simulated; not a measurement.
{"step": "Cu(acac)* + O* → Cu* + CH3C(O)2CHC(CH3)O*", "abbreviations": {"acac": "acetylacetonate, C5H7O2"}, "face": "Cu(111)", "about": "Part of a network of reactions for the thermal atomic layer deposition of Cu on itself. The slab was cut from the crystal at rev-vdW-DF2's lattice (a = 3.608 Å), and is 6.2 Å thick, with its lowest 50% of atoms held. In rev-vdW-DF2's tests of this slab with Cl, CO and an adatom, a finer k-mesh than the energies' moved an energy of adsorption by up to 0.02 eV (1.4%), a wider cell (where the site was the same) by 0.03 eV (2.2%), and more held layers by 0.04 eV (3.0%), where the percentages are of those energies' mean size.", "method": "Plane-wave PAW DFT in our DFT code. rev-vdW-DF2 made the structures and vibrations, from starts that learned potentials proposed, and r²SCAN+rVV10, optB88-vdW and RPBE are single points on those structures. optB88-vdW is close kin to rev-vdW-DF2, so their agreement shows little, and RPBE has no dispersion, so it binds large fragments too weakly. A star marks what is adsorbed. Each fragment is alone in its cell on a clean face, where a film that grows is crowded and rough. Energies are electronic, with no zero-point energy unless they say so. The slab is Cu64, with its lowest 32 atoms held, in a cell of 0.90 nm² by 25 Å, with a dipole correction. Its k-mesh is 2×2 shifted for structures and 4×4 shifted for energies, which are extrapolated from a Gaussian smearing of 0.2 eV. Each energy had a search for lower electronic states. rev-vdW-DF2's also tested for a magnet, and the other methods have spin only where it found one. Wavenumbers are with the slab held still, so by the reduced mass the stretch of a bond to one of its atoms is too low, by up to about half where that atom is much the lighter. Reactants and products are each at their lowest found, and apart, from runs that aren't among those timed here. Atoms count as bonded within 1.22 times the sum of their covalent radii plus 0.1 Å, and hollows of different stacking aren't told apart.", "search": "The learned potential PET-MAD began 32 scans, and refined the lowest, which it also tried at 24 other places. Another learned potential climbed from 32 copies of the lowest tops. DFT tried 3 of the lowest paths, and a lower one may exist. Moves between sites and conformers are taken to be faster than the step. One calculator jumped between all these structures, which is the likely cause of any warning on its trajectory's energy.", "known_errors": ["Against 15 barriers of small molecules on Ru, Rh, Ir and NiAl, derived from measurements (three are those of functionals that match molecular beams, one of them RPBE), the mean absolute error was 0.41 eV (46% of the mean size) in rev-vdW-DF2, 0.50 (55%) in r²SCAN+rVV10, 0.35 (39%) in optB88-vdW and 0.16 (18%) in RPBE. On average rev-vdW-DF2 put the 7 from the gas 0.56 eV (77%) too low, the 5 splittings on the surface 0.29 eV (31%) too low and the 3 recombinations 0.28 eV (22%) too high. In rev-vdW-DF2, 29 differences between them of over 0.2 eV (0.87 on average) were 58% off, and 86% had the right sign. So rev-vdW-DF2 missed our pass mark (0.2 eV and 25%, with differences under 50% off and 85% right in sign). RPBE met it. Trends between faces are barely tested. No measured case had a halogen, a precursor or a large ligand, or was on Mo or a silicide.", "In all 26 whole reactions that were checked against tabulated enthalpies (of metal halides, carbonyls and RuO₄), all four methods put the way from the gaseous precursor to the film too far uphill, by a mean 1.6 to 1.9 eV a molecule (47% to 57% of the mean size). Their spread doesn't show this error, and how it's shared among the steps is unknown.", "A random 162 steps were searched again on PET-MAD alone, about three times as hard and from another seed. In rev-vdW-DF2 its top was over 0.1 eV lower (about 14% of a typical barrier) in 24, and that much higher in 11. Only 10 of the lower ones were converged saddles that lead to the products, and those were at most 0.5 eV lower.", "As a test of the program alone, VASP made r²SCAN+rVV10 single points on the same structures for 1099 steps of smaller fragments without spin. Its barriers differed from our DFT code's by a mean 0.004 eV (0.6% of their mean size), and by at most 0.03."], "outcome": "The top is a saddle that was converged on DFT's forces, with a negative curvature along its mode. DFT relaxations from its two sides gave the structures before and after it. Those could stop at 0.05 eV/Å, so either may be a shelf and no true minimum. It's the highest point of a path of several stages, not all of which DFT followed.", "top_above_the_reactants_eV": {"rev-vdW-DF2": 1.16, "r²SCAN+rVV10": 1.15, "optB88-vdW": 1.18, "RPBE": 1.89, "range": "0.74 eV, 55% of their mean size (0.03 eV without RPBE)"}, "reaction_energy_eV": {"rev-vdW-DF2": 0.86, "r²SCAN+rVV10": 0.79, "optB88-vdW": 0.87, "RPBE": 1.58, "range": "0.79 eV, 77% of their mean size (0.08 eV without RPBE)", "signs": "agree"}, "rates": {"about": "By transition-state theory, at kT/h over the highest in free energy of the top and the two sides, with no tunnelling, diffusion or count of equivalent paths. Where two fragments meet, a constant is per site, and is to be multiplied by both coverages. The adsorbate's atoms vibrate harmonically on a rigid slab, with imaginary modes and those under 50 cm⁻¹ raised to that, which understates the entropy of what is loosely bound.", "°C": [200, 300, 400], "forward": {"rev-vdW-DF2_zero_point_change_to_the_top_eV": -0.02, "rev-vdW-DF2_prefactor_over_the_top_at_300_°C_per_s": "9.4e+10", "log10_rate_constant_per_s": {"rev-vdW-DF2": [-1.1, 1.0, 2.5], "r²SCAN+rVV10": [-1.0, 1.0, 2.5], "optB88-vdW": [-1.3, 0.8, 2.3], "RPBE": [-8.9, -5.5, -3.0], "range": [7.9, 6.5, 5.5], "range_without_RPBE": [0.3, 0.2, 0.2]}}, "backward": {"rev-vdW-DF2_zero_point_change_to_the_top_eV": -0.02, "rev-vdW-DF2_prefactor_over_the_top_at_300_°C_per_s": "3.0e+12", "log10_rate_constant_per_s": {"rev-vdW-DF2": [9.5, 10.1, 10.4], "r²SCAN+rVV10": [8.8, 9.4, 9.9], "optB88-vdW": [9.4, 10.0, 10.4], "RPBE": [9.4, 9.9, 10.3], "range": [0.7, 0.7, 0.5], "range_without_RPBE": [0.7, 0.7, 0.5]}}}, "in_rev-vdW-DF2": {"apart": {"Cu(acac)*": "Cu to 3 Cu; O to 1 Cu", "O*": "O to 3 Cu", "Cu*": "Cu to 3 Cu", "CH3C(O)2CHC(CH3)O*": "O to 3 Cu; O to 2 Cu (×2)"}, "along_the_path": {"before": {"eV_against_the_top_on_the_structures_mesh": -0.35, "parting_Cu1–O15_Å": 1.92, "forming_C10–O16_Å": 1.44, "bonded": "Cu to 3 Cu; O to 1 Cu (×2); C to 1 Cu; O to 2 Cu"}, "top": {"eV_against_the_top_on_the_structures_mesh": 0.0, "parting_Cu1–O15_Å": 2.64, "forming_C10–O16_Å": 1.43, "bonded": "Cu to 4 Cu; O to 1 Cu; C to 1 Cu; O to 2 Cu (×2)"}, "after": {"eV_against_the_top_on_the_structures_mesh": -0.05, "parting_Cu1–O15_Å": 3.38, "forming_C10–O16_Å": 1.43, "bonded": "Cu to 3 Cu; O to 1 Cu; C to 1 Cu; O to 2 Cu (×2)"}}, "at_the_top": {"bonds_to_the_slab_Å": {"Cu1–Cu(s)": [2.31, 2.37, 2.71, 2.78], "O7–Cu(s)": [2.0], "C8–Cu(s)": [2.22], "O15–Cu(s)": [1.96, 2.22], "O16–Cu(s)": [1.98, 2.0]}, "own_bonds_Å": {"C2–C6": 1.51, "C6–O7": 1.29, "C6–C8": 1.43, "C8–C10": 1.55, "C10–C11": 1.53, "C10–O15": 1.42, "C10–O16": 1.43}, "bader_charge_e": -1.45, "bader_charges_e": {"Cu1": 0.13, "C2": 0.0, "C6": 0.74, "O7": -1.13, "C8": -0.18, "C10": 0.95, "C11": 0.04, "O15": -1.05, "O16": -1.03}, "work_function_eV": {"clean": 5.02, "with_it": 4.43}, "d_band_centre_of_the_bonded_atoms_when_clean_eV": -2.44, "largest_move_of_a_slab_atom_Å": 0.21, "wavenumbers_cm-1": "45i 61 74 89 102 113 152 175 182 201 218 249 262 265 346 377 428 482 536 543 589 640 756 797 868 891 923 983 986 1038 1057 1104 1176 1333 1335 1356 1377 1412 1423 1426 1428 2926 2946 2984 3008 3022 3026 3028", "structure_Å": "Cu1 0.00 0.00 1.82; C2 5.63 1.05 3.21; H3 5.35 0.81 4.25; H4 6.19 0.18 2.81; H5 6.27 1.94 3.22; C6 4.35 1.26 2.43; O7 3.71 0.20 2.08; C8 3.91 2.59 2.17; H9 4.54 3.35 2.65; C10 2.43 3.05 2.21; C11 1.98 3.26 3.67; H12 0.95 3.64 3.66; H13 2.63 3.99 4.17; H14 2.02 2.31 4.21; O15 1.55 2.13 1.60; O16 2.36 4.32 1.55; Cu(s) -0.18 -2.08 0.10; Cu(s) -1.48 0.09 -0.02; Cu(s) -0.16 2.25 0.19; Cu(s) 1.15 -0.04 -0.18; Cu(s) 3.66 -0.05 0.10; Cu(s) 4.89 2.34 0.19; Cu(s) 2.38 2.13 -0.17; Cu(s) 1.06 4.51 0.07; Cu(s) 3.67 4.58 0.07"}}, "run_times": ["a search for a fragment's poses with the learned potential PET-MAD (79 atoms): 973 s on 16 vCPUs (AMD EPYC).", "a search for a step's saddles with the learned potential PET-MAD (80 atoms): 3,008 s on 16 vCPUs (Intel Xeon).", "rev-vdW-DF2 search for a saddle and its ends in our DFT code, with the learned potential PET-MAD choosing the steps, 2 runs (80 atoms): 713 to 774 s each on 16 vCPUs (AMD EPYC, Intel Xeon).", "rev-vdW-DF2 relaxation of a slab in our DFT code (64 atoms): 33 s on 16 vCPUs (AMD EPYC).", "rev-vdW-DF2 single point on a slab in our DFT code, with a search for lower electronic states, 3 runs (64 to 80 atoms): 22 to 436 s each on 16 vCPUs (AMD EPYC, Intel Xeon).", "r²SCAN+rVV10 single point on a slab in our DFT code, with a search for lower electronic states, 2 runs (64 to 80 atoms): 200 to 210 s each on 16 vCPUs (AMD EPYC).", "optB88-vdW single point on a slab in our DFT code, with a search for lower electronic states, 2 runs (64 to 80 atoms): 73 to 126 s each on 16 vCPUs (Intel Xeon).", "RPBE single point on a slab in our DFT code, with a search for lower electronic states, 2 runs (64 to 80 atoms): 50 to 204 s each on 16 vCPUs (AMD EPYC, Intel Xeon).", "searches for saddles and their ends with a learned potential, and not DFT (80 atoms): 11 s on one shared H100.", "rev-vdW-DF2 force constants of an adsorbate by finite differences in our DFT code, 3 runs (80 atoms): 513 to 715 s each on 16 vCPUs (AMD EPYC, Intel Xeon)."]}